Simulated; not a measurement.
{"formula": "C8H12ClCu", "space_group": "P-1", "property": "refractive index and optical absorption", "method": {"name": "r²SCAN+rVV10 by independent particles, moved to HSE06's gap, without excitons, local fields, phonons or spin–orbit coupling", "program": "dft", "known_error": "In our tests on three crystals of molecules or rare-gas atoms the refractive index was 6 to 9% too high, partly because their relaxed cells are denser than the measured ones."}, "notes": ["Local fields, which are strong in a molecule or a molecular ion, would lower the index most along its bonds, and can halve the birefringence.", "The onsets rest on HSE06's gap, which is too narrow in such crystals, and leave out excitons, which lower a real edge and so take back much of that error, or reverse it. In our two tests, that gap lay 0.3 and 0.4 eV above the measured edge of absorption.", "Coordinates of k are in the reciprocal axes of the conventional cell.", "The remaining notes are on the crystal's structure and ground state.", "r²SCAN binds monovalent Cu in halides too weakly against divalent Cu and the metal, by 0.3 to 0.5 eV for each Cu atom in our tests against measurement. So it makes the real CuCl, CuBr and CuI unstable, and halides with less Cu too stable.", "r²SCAN+rVV10 puts Cu's and Ag's filled d levels too high, so such a compound's gap is typically 0.6 to 1.1 eV too narrow, and can close."], "values": {"refractive_index_at_long_wavelengths": 1.7, "electronic_permittivity": 2.9, "refractive_index_at_589_nm": 1.73, "refractive_index_at_589_nm_by_polarisation": {"at 45° from a": 1.62, "another way at 45° from a": 1.76, "at 16° from b": 1.79}, "birefringence_at_long_wavelengths": 0.16, "birefringence_at_589_nm": 0.174, "abbe_number": 40, "onset_of_direct_absorption_at_1_per_μm_eV": 5.42, "onset_above_band_gap_eV": 0.18, "onset_of_direct_absorption_at_10_per_μm_eV": 5.64, "direct_absorption_at_589_nm_per_μm": 0, "efficiency_of_an_ideal_solar_cell_0.5_μm_thick_by_direct_absorption_percent": 0.0}, "structure": {"cell": {"a": 5.161, "b": 7.511, "c": 10.692, "alpha": 82.21, "beta": 87.88, "gamma": 81.47}, "sites": [["Cu", "2i", 0.2348, 0.4356, 0.077], ["C", "2i", 0.0763, 0.8687, 0.6585], ["C", "2i", 0.2023, 0.7273, 0.5728], ["C", "2i", 0.2163, 0.5267, 0.6286], ["C", "2i", 0.256, 0.9967, 0.6973], ["C", "2i", 0.4021, 0.9242, 0.8213], ["C", "2i", 0.4622, 0.4492, 0.7062], ["C", "2i", 0.4823, 0.4224, 0.2104], ["C", "2i", 0.4964, 0.2688, 0.1759], ["H", "2i", -0.0063, 0.7989, 0.744], ["H", "2i", 0.0911, 0.0485, 0.3908], ["H", "2i", 0.0429, 0.5092, 0.6886], ["H", "2i", 0.0892, 0.7476, 0.4862], ["H", "2i", 0.1404, 0.1272, 0.7112], ["H", "2i", 0.2116, 0.4428, 0.5528], ["H", "2i", 0.2668, 0.9398, 0.9016], ["H", "2i", 0.3679, 0.5762, 0.3569], ["H", "2i", 0.3997, 0.7549, 0.5429], ["H", "2i", 0.3983, 0.0244, 0.621], ["H", "2i", 0.4374, 0.3186, 0.7604], ["H", "2i", 0.4399, -0.0025, 0.1662], ["Cl", "2i", 0.026, 0.2927, 0.9471]], "relaxed_in": "r²SCAN+rVV10", "starting_structure": "a measured one from the Crystallography Open Database"}, "ground_state": {"method": "r²SCAN+rVV10", "program": "dft", "energy_above_hull_meV_per_atom": 144, "magnetic_order": "none"}, "notes_on_the_results": {"notes": ["Every transition is moved up by 1.39 eV, which makes the least direct gap 5.26 eV, as in HSE06. The band gap in HSE06 is 5.24 eV, and without phonons nothing is absorbed between the two.", "The transition across r²SCAN+rVV10's least direct gap, at the zone-boundary point k = (0, 0.5, 0.5), is forbidden or nearly so: its Kane energy 2|p|²/m is under 0.01 eV. The first transition at that point whose mean Kane energy is 1 eV or more lies 1.10 eV higher.", "Some polarisation reaches 1 per μm at 5.35 eV, and at 5.93 eV all of them do, a spread of 0.58 eV. The first polarisation lies at 15° from b and the last at 38° from c, 88° apart.", "Up to 12 eV, the mean ε₂, smoothed by 0.1 eV, has 5 peaks, of which the lowest in energy and the most prominent are 1.1 at 5.7 eV, 2.5 at 6.3 eV, 3.3 at 6.8 eV and 2.1 at 8.8 eV.", "The remaining notes are on the crystal's structure and ground state.", "Its volume ends 6% smaller than in the measured structure from which it began. The calculation leaves out thermal and zero-point expansion."]}, "run_times": {"this_property": ["HSE06 single point with band energies (44 atoms, 18 k-points, bands at 6 k-points): 20 s on 16 vCPUs (AMD EPYC).", "r²SCAN+rVV10 single point with independent-particle optics (44 atoms, 48 k-points, 12-point k-mesh for the optics, 172 bands, k·p interpolation between the k-points): 26 s on 16 vCPUs (AMD EPYC).", "r²SCAN+rVV10 single point with independent-particle optics (44 atoms, 48 k-points, 1 k-point for the optics, 65 empty bands): 20 s on 16 vCPUs (AMD EPYC).", "Together these used 18 vCPU-minutes."]}}